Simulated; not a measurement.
{"formula": "Ni4Rh4Zn", "space_group": "I4/mmm", "property": "Bader charges", "method": {"name": "r²SCAN, with Bader's analysis of the density", "program": "our DFT code", "known_error": "In our tests on over 100 crystals, our DFT code's and VASP's mean charges of an element differed by 0.01 e in the median, and by about 0.3 e at most, in perchlorates, where our DFT code's match a calculation with all the electrons."}, "notes": ["A Bader charge is not an oxidation state: in a salt it's usually smaller, and in an alloy it also counts how the atoms share the space.", "Our own script averages the atoms' charges, and gives any maximum of the density on a bond between two like atoms of a non-metal or metalloid to those atoms.", "Electrons between the atoms, as in an electride, count as an atom's unless the density has a maximum there.", "The remaining notes are on the crystal's structure and ground state.", "r²SCAN can give a metal moments that are too large, or that the real one lacks, and can choose the wrong order."], "caution": "The crystal's structure or ground state is in some doubt; see the notes after the results.", "structure": {"cell": {"a": 7.851, "c": 3.658}, "sites": [["Ni", "8i", 0.3407, 0, 0], ["Rh", "8h", 0.3309, 0.3309, 0], ["Zn", "2a", 0, 0, 0]], "relaxed_in": "r²SCAN", "starting_structure": "a calculated one from the Alexandria database"}, "values": {"mean_charges_e": {"Ni": 0.12, "Rh": -0.22, "Zn": 0.43}, "mean_basin_volumes_Å3": {"Ni": 10.9, "Rh": 14.7, "Zn": 10.5}}, "ground_state": {"method": "r²SCAN", "program": "our DFT code", "energy_above_hull_meV_per_atom": 55, "magnetic_order": "ferromagnetic"}, "notes_on_the_results": {"notes": ["The remaining notes are on the crystal's structure and ground state.", "The ground state leaves out spin–orbit coupling, which is strong on Rh, and can change or remove the moments, and with them the order and any gap."]}, "run_times": {"this_property": ["Our DFT code, r²SCAN single point with Bader charges (9 atoms, 1,029 k-points, spin-polarised): 32 s on 16 vCPUs (AMD EPYC)."]}}